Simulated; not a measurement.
{"formula": "Dy4GaSbS9", "space_group": "Aea2", "property": "relaxed structure and ground state", "method": {"name": "r²SCAN0", "program": "our DFT code", "in_general": "The crystal is relaxed with density functional theory in our DFT code, a plane-wave PAW code, using r²SCAN0, a hybrid of r²SCAN with a quarter of exact exchange, with spin. DFT starts from a learned potential's guess (PET-MAD or PET-OMat) where that lies near the starting structure, and from the starting structure too where the guess goes far. A few collinear magnetic orders are tried wherever a moment survives, and the relaxation keeps the starting symmetry unless such an order lowers it. All this is at 0 K, for perfectly ordered crystals, without zero-point energy, spin–orbit coupling, a Hubbard U or long-range dispersion forces. Here r²SCAN relaxes each crystal first and searches its magnetic orders. r²SCAN0 then relaxes it again on a coarser k-mesh, and its energy is corrected to the usual mesh by the change that r²SCAN shows between the two. In HSE06, where we tested it, that leaves an error of about 2 meV per atom in an insulator, and up to 20 in a metal. Where both functionals give a crystal no moments and a gap of over 0.15 eV, and r²SCAN shows that the coarser mesh displaces its structure, that is corrected in the same way.", "caveats": ["Here k is in the reciprocal axes of the conventional cell. r²SCAN0 is meant for wide gaps. In our tests, those that it put under 5 eV were 0.8 eV too wide on average.", "Holding 4f in the core can leave false steps in formation energy against La and Lu, which keep it in the valence. We haven't measured them in r²SCAN0. A frozen 4f shell overstates the lanthanides' contraction. In our r²SCAN tests against measured cells, insulators' volumes were typically 2% too large with Pr or Nd and 1 to 2% too small with Dy to Tm, against 0.5% too large with Y, La or Lu.", "Our PAW files hold the 4f electrons of Dy in the core, as those of a trivalent ion, so its 4f moments and levels are left out unless a method treats that shell by name."]}, "notes": ["Dy is calculated as trivalent, with its 4f electrons held in the core, so their moment and levels are left out. Its PAW file is pslibrary's, regenerated by Quantum ESPRESSO 7.5's atomic code with an added f projector that was set by agreement with VASP.", "Holding 4f in the core can leave false steps in formation energy against La and Lu, which keep it in the valence. We haven't measured them in r²SCAN0. A frozen 4f shell overstates the lanthanides' contraction. In our r²SCAN tests against measured cells, insulators' volumes were typically 2% too large with Pr or Nd and 1 to 2% too small with Dy to Tm, against 0.5% too large with Y, La or Lu."], "values": {"volume_Å3_per_atom": 21.78, "density_g_per_cm3": 5.74, "formation_energy_eV_per_atom": -1.887, "band_gap_eV": 4.09, "least_direct_gap_eV": 4.12, "magnetic_order_without_4f_moments": "none"}, "structure": {"cell": {"a": 13.453, "b": 13.816, "c": 14.064}, "sites": [["Dy", "8b", 0.0997, 0.1714, 0], ["Dy", "8b", 0.1041, 0.1097, 0.4532], ["Dy", "8b", 0.1861, 0.1661, 0.719], ["Dy", "8b", 0.1883, 0.3902, 0.4921], ["Ga", "8b", 0.0905, 0.3947, 0.2273], ["Sb", "8b", 0.1139, 0.4211, 0.7643], ["S", "4a", 0, 0, 0.0087], ["S", "4a", 0, 0, 0.635], ["S", "8b", 0.0135, 0.1926, 0.8198], ["S", "8b", 0.0693, 0.254, 0.5747], ["S", "8b", 0.0813, 0.0937, 0.2569], ["S", "8b", 0.0994, 0.4098, 0.9361], ["S", "8b", 0.1883, 0.3005, 0.1323], ["S", "8b", 0.1972, 0.4865, 0.3157], ["S", "8b", 0.2443, 0.2323, 0.3872], ["S", "8b", 0.2467, 0.0578, 0.0713]], "relaxed_in": "r²SCAN0", "starting_structure": "a measured one from the Crystallography Open Database", "before_relaxation": {"space_group": "Aea2", "cell": {"a": 13.476, "b": 13.81, "c": 14.011}, "sites": [["Dy", "8b", 0.1007, 0.1714, 0], ["Dy", "8b", 0.1037, 0.1111, 0.448], ["Dy", "8b", 0.183, 0.1655, 0.717], ["Dy", "8b", 0.1869, 0.3905, 0.4901], ["Ga", "8b", 0.0917, 0.3945, 0.2268], ["Sb", "8b", 0.113, 0.4199, 0.7597], ["S", "4a", 0, 0, 0.0085], ["S", "4a", 0, 0, 0.6344], ["S", "8b", 0.0104, 0.1956, 0.8212], ["S", "8b", 0.0681, 0.2534, 0.5738], ["S", "8b", 0.0818, 0.0944, 0.2499], ["S", "8b", 0.0991, 0.4103, 0.9335], ["S", "8b", 0.1902, 0.301, 0.1311], ["S", "8b", 0.1966, 0.4888, 0.3156], ["S", "8b", 0.2453, 0.2338, 0.3845], ["S", "8b", 0.2485, 0.0574, 0.0693]]}}, "measured": ["Measured at an unlisted temperature: a = 13.476 Å, b = 13.810 Å and c = 14.011 Å (Chen et al., Journal of the American Chemical Society, 2011; COD 4105843). The relaxed volume is 0.2% larger. In the measured cell, the relaxed fractional coordinates put every atom within 0.08 Å of its measured place."], "notes_on_the_results": {"notes": ["Relaxed Dy₄GaSbS₉: space group Aea2, 60 atoms in the primitive cell, 21.78 Å³ per atom, 5.74 g/cm³", "Neighbours: Dy1 has 7 S (6 at 2.71 to 2.84 and 1 at 3.41 Å) [2 more S at 3.78 to 3.87 Å]. Dy2 has 7 S (6 at 2.67 to 2.79 and 1 at 3.29 Å) [2 more S at 3.67 to 3.71 Å]. Dy3 has 8 S (6 at 2.70 to 2.84 and 2 at 3.33 to 3.60 Å). Dy4 has 7 S at 2.69 to 2.97 Å [1 more S at 3.81 Å]. Ga has 4 S (1 at 2.26, 2 at 2.28 and 1 at 2.30 Å) [GaS₄ tetrahedron, angles 106 to 113°]. Sb has 4 S (2 at 2.43, 1 at 2.64 and 1 at 2.79 Å) [SbS₄, all to one side, with angles of 81 to 160°]. S1 has 4 Dy (2 at 2.72 and 2 at 2.96 Å). S2 has 2 Ga at 2.30 Å (111° apart) and 4 Dy (2 at 3.29 and 2 at 3.60 Å). S3 has 1 Ga at 2.26 Å and 2 Dy at 2.74 and 2.80 Å. S4 and S9 have 4 Dy at 2.67 to 2.84 Å. S5 has 2 Sb at 2.43 and 2.64 Å and 2 Dy at 2.79 and 3.33 Å. S6 has 1 Sb at 2.43 Å and 4 Dy (3 at 2.76 to 2.97 and 1 at 3.41 Å). S7 has 1 Ga at 2.28 Å and 3 Dy (1 at 2.79, 1 at 2.84 and 1 at 2.86 Å). S8 has 1 Ga at 2.28 Å, 1 Sb at 2.79 Å and 2 Dy at 2.82 and 2.83 Å. S10 has 4 Dy at 2.69 to 2.72 Å. The shortest Dy–Sb distance is 3.71 Å, Sb–Sb 3.76 Å, Ga–Ga 3.79 Å, Dy–Ga 3.82 Å and Dy–Dy 3.97 Å.", "Formation energy: −1.887 eV per atom, from hcp Dy (space group P6_3/mmc, with weak ferromagnetic 5d moments in r²SCAN0), α-Ga (space group Cmce), rhombohedral Sb (space group R-3m) and orthorhombic S₈ (space group Fddd).", "Magnetism: no moments. Dy's 4f moment is left out, since its 4f electrons are held in the core.", "r²SCAN had relaxed the crystal to 21.94 Å³ per atom.", "Band gap (r²SCAN0): 4.09 eV, indirect, from a point near k = (0.33, 0, 0) to the zone-boundary point k = (0, 0, 1). The least direct gap is 4.12 eV, at a point near k = (0.33, 0, 0). On this structure r²SCAN's gap is 2.63 eV, and its least direct gap is 2.69 eV. Here k is in the reciprocal axes of the conventional cell. r²SCAN0 is meant for wide gaps. In our tests, those that it put under 5 eV were 0.8 eV too wide on average."]}, "run_times": {"this_calculation": ["The learned potential PET-OMat, first guess at the structure, which DFT may not use (60 atoms): 9 s on 4 vCPUs (Intel Xeon).", "Our DFT code, r²SCAN single point, 3 runs (60 atoms): from 29 s (8 k-points, spin-polarised) to 51 s (32 k-points) on 16 vCPUs, summing to 2.1 min.", "Our DFT code, r²SCAN single point (60 atoms, 4 k-points): 18 s on 4 vCPUs (AMD EPYC).", "Our DFT code, r²SCAN relaxation (60 atoms, 8 k-points, 8 steps): 38 s on 16 vCPUs (AMD EPYC).", "Our DFT code, r²SCAN0 relaxation (60 atoms, 4 k-points, 6 steps): 20 min on 32 vCPUs (AMD EPYC).", "Our DFT code, r²SCAN single point with band energies, 2 runs (60 atoms, 8 k-points): 91 s (bands at 31 k-points) and 1.9 min (bands at 47 k-points) on 16 vCPUs (Intel Xeon).", "Our DFT code, r²SCAN0 single point with band energies (60 atoms, 4 k-points, bands at 3 k-points): 8.4 min on 32 vCPUs (AMD EPYC).", "Together these used 17 vCPU-hours."]}}